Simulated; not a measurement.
{"step": "SiClOH* → OH* + SiCl*", "face": "Mo₃Si(110)", "about": "Part of a network of reactions for the thermal atomic layer deposition of Mo3Si on itself. The slab was cut from the crystal at rev-vdW-DF2's lattice (a = 4.891 Å), and is 6.7 Å thick, with its lowest 44% of atoms held and Si outermost. In rev-vdW-DF2 it had the lowest surface energy of 15 endings of 5 low-index faces that aren't polar, each in its smallest cell, at chemical potentials midway between those of the film's equilibria with its two neighbouring solids. In rev-vdW-DF2's tests of this slab with Cl, CO and an adatom, a finer k-mesh than the energies' moved an energy of adsorption by up to 0.008 eV (0.5%), a wider cell (where the site was the same) by 0.005 eV (0.3%), and more held layers by 0.05 eV (3.1%), where the percentages are of those energies' mean size.", "method": "Plane-wave PAW DFT in our DFT code. rev-vdW-DF2 made the structures and vibrations, from starts that learned potentials proposed, and r²SCAN+rVV10, optB88-vdW and RPBE are single points on those structures. optB88-vdW is close kin to rev-vdW-DF2, so their agreement shows little, and RPBE has no dispersion, so it binds large fragments too weakly. A star marks what is adsorbed. Each fragment is alone in its cell on a clean face, where a film that grows is crowded and rough. Energies are electronic, with no zero-point energy unless they say so. The slab is Mo48Si24, with its lowest 32 atoms held, in a cell of 1.35 nm² by 22.5 Å, with a dipole correction. Its k-mesh is 2×2 shifted for structures and 3×3 shifted for energies, which are extrapolated from a Gaussian smearing of 0.2 eV. Each energy had a search for lower electronic states. rev-vdW-DF2's also tested for a magnet, and the other methods have spin only where it found one. Wavenumbers are with the slab held still, so by the reduced mass the stretch of a bond to one of its atoms is too low, by up to about half where that atom is much the lighter. Reactants and products are each at their lowest found, and apart, from runs that aren't among those timed here. Atoms count as bonded within 1.22 times the sum of their covalent radii plus 0.1 Å, and hollows of different stacking aren't told apart.", "search": "The learned potential PET-MAD began 18 scans and 40 guesses with the bonds half made, and refined the lowest, which it also tried at 24 other places. Another learned potential climbed from 32 copies of the lowest tops. DFT tried 2 of the lowest paths, and a lower one may exist. Moves between sites and conformers are taken to be faster than the step. One calculator jumped between all these structures, which is the likely cause of any warning on its trajectory's energy.", "known_errors": ["Against 15 barriers of small molecules on Ru, Rh, Ir and NiAl, derived from measurements (three are those of functionals that match molecular beams, one of them RPBE), the mean absolute error was 0.41 eV (46% of the mean size) in rev-vdW-DF2, 0.50 (55%) in r²SCAN+rVV10, 0.35 (39%) in optB88-vdW and 0.16 (18%) in RPBE. On average rev-vdW-DF2 put the 7 from the gas 0.56 eV (77%) too low, the 5 splittings on the surface 0.29 eV (31%) too low and the 3 recombinations 0.28 eV (22%) too high. In rev-vdW-DF2, 29 differences between them of over 0.2 eV (0.87 on average) were 58% off, and 86% had the right sign. So rev-vdW-DF2 missed our pass mark (0.2 eV and 25%, with differences under 50% off and 85% right in sign). RPBE met it. Trends between faces are barely tested. No measured case had a halogen, a precursor or a large ligand, or was on Mo or a silicide.", "A random 162 steps were searched again on PET-MAD alone, about three times as hard and from another seed. In rev-vdW-DF2 its top was over 0.1 eV lower (about 14% of a typical barrier) in 24, and that much higher in 11. Only 10 of the lower ones were converged saddles that lead to the products, and those were at most 0.5 eV lower.", "As a test of the program alone, VASP made r²SCAN+rVV10 single points on the same structures for 1099 steps of smaller fragments without spin. Its barriers differed from our DFT code's by a mean 0.004 eV (0.6% of their mean size), and by at most 0.03."], "outcome": "The top is a saddle that was converged on DFT's forces, with a negative curvature along its mode. DFT relaxations from its two sides gave the structures before and after it. Those could stop at 0.05 eV/Å, so either may be a shelf and no true minimum.", "top_above_the_reactants_eV": {"rev-vdW-DF2": 0.42, "r²SCAN+rVV10": 0.46, "optB88-vdW": 0.46, "RPBE": 0.34, "range": "0.12 eV, 29% of their mean size (0.04 eV without RPBE)"}, "reaction_energy_eV": {"rev-vdW-DF2": 0.21, "r²SCAN+rVV10": 0.23, "optB88-vdW": 0.24, "RPBE": 0.05, "range": "0.19 eV, 104% of their mean size (0.03 eV without RPBE)", "signs": "agree"}, "rates": {"about": "By transition-state theory, at kT/h over the highest in free energy of the top and the two sides, with no tunnelling, diffusion or count of equivalent paths. Where two fragments meet, a constant is per site, and is to be multiplied by both coverages. The adsorbate's atoms vibrate harmonically on a rigid slab, with imaginary modes and those under 50 cm⁻¹ raised to that, which understates the entropy of what is loosely bound.", "°C": [200, 300, 400], "forward": {"rev-vdW-DF2_zero_point_change_to_the_top_eV": -0.03, "rev-vdW-DF2_prefactor_over_the_top_at_300_°C_per_s": "6.9e+12", "log10_rate_constant_per_s": {"rev-vdW-DF2": [8.6, 9.4, 9.9], "r²SCAN+rVV10": [8.3, 9.1, 9.7], "optB88-vdW": [8.3, 9.1, 9.7], "RPBE": [9.5, 10.1, 10.6], "range": [1.2, 1.0, 0.9], "range_without_RPBE": [0.3, 0.3, 0.2]}}, "backward": {"rev-vdW-DF2_zero_point_change_to_the_top_eV": 0.01, "rev-vdW-DF2_prefactor_over_the_top_at_300_°C_per_s": "9.2e+11", "log10_rate_constant_per_s": {"rev-vdW-DF2": [9.7, 10.1, 10.4], "r²SCAN+rVV10": [9.5, 9.9, 10.2], "optB88-vdW": [9.6, 10.0, 10.3], "RPBE": [8.8, 9.4, 9.7], "range": [0.9, 0.7, 0.7], "range_without_RPBE": [0.2, 0.2, 0.2]}}}, "in_rev-vdW-DF2": {"apart": {"SiClOH*": "O to 1 Mo; Si to 2 Mo and 1 Si", "OH*": "O to 1 Si", "SiCl*": "Si to 2 Mo and 2 Si"}, "along_the_path": {"before": {"eV_against_the_top_on_the_structures_mesh": -0.02, "parting_O1–Si3_Å": 1.95, "bonded": "O to 1 Si; Si to 2 Mo and 2 Si"}, "top": {"eV_against_the_top_on_the_structures_mesh": 0.0, "parting_O1–Si3_Å": 2.27, "bonded": "O to 1 Si; Si to 2 Mo and 2 Si"}, "after": {"eV_against_the_top_on_the_structures_mesh": -0.23, "parting_O1–Si3_Å": 3.1, "bonded": "O to 1 Mo and 1 Si; Si to 2 Mo and 2 Si"}}, "at_the_top": {"bonds_to_the_slab_Å": {"O1–Si(s)": [1.76], "Si3–Mo(s)": [2.49, 2.51], "Si3–Si(s)": [2.52, 2.58]}, "own_bonds_Å": {"O1–H2": 0.98, "O1–Si3": 2.27, "Si3–Cl4": 2.07}, "bader_charge_e": -0.8, "bader_charges_e": {"O1": -1.37, "H2": 0.56, "Si3": 0.73, "Cl4": -0.73}, "work_function_eV": {"clean": 4.7, "with_it": 4.82}, "d_band_centre_of_the_bonded_atoms_when_clean_eV": -0.28, "largest_move_of_a_slab_atom_Å": 0.16, "wavenumbers_cm-1": "106i 57 87 123 186 207 226 483 534 573 813 3605", "structure_Å": "O1 0.00 0.00 1.83; H2 -0.80 -0.38 2.25; Si3 -0.13 2.22 1.39; Cl4 -0.21 2.73 3.40; Si(s) -0.03 0.01 0.07; Mo(s) -1.64 2.06 -0.57; Mo(s) 1.50 2.30 -0.51; Si(s) -0.07 4.33 0.00"}}, "run_times": ["a search for a fragment's poses with the learned potential PET-MAD (76 atoms): 519 s on 16 vCPUs (AMD EPYC).", "a search for a step's saddles with the learned potential PET-MAD (76 atoms): 1,026 s on 16 vCPUs (AMD EPYC).", "rev-vdW-DF2 search for a saddle and its ends in our DFT code, with the learned potential PET-MAD choosing the steps (76 atoms): 579 s on 16 vCPUs (AMD EPYC).", "rev-vdW-DF2 relaxation of a slab in our DFT code (72 atoms): 31 s on 16 vCPUs (AMD EPYC).", "rev-vdW-DF2 single point on a slab in our DFT code, with a search for lower electronic states, 3 runs (72 to 76 atoms): 19 to 389 s each on 16 vCPUs (AMD EPYC).", "r²SCAN+rVV10 single point on a slab in our DFT code, with a search for lower electronic states, 2 runs (72 to 76 atoms): 95 to 185 s each on 16 vCPUs (AMD EPYC).", "optB88-vdW single point on a slab in our DFT code, with a search for lower electronic states, 2 runs (72 to 76 atoms): 30 to 63 s each on 16 vCPUs (AMD EPYC).", "RPBE single point on a slab in our DFT code, with a search for lower electronic states, 2 runs (72 to 76 atoms): 39 to 65 s each on 16 vCPUs (AMD EPYC).", "searches for saddles and their ends with a learned potential, and not DFT (76 atoms): 17 s on one shared H100.", "rev-vdW-DF2 force constants of an adsorbate by finite differences in our DFT code (76 atoms): 379 s on 16 vCPUs (AMD EPYC)."]}